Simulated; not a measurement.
{"formula": "Y2P4O13", "space_group": "C222_1", "property": "relaxed structure and formation energy", "method": {"name": "r²SCAN", "program": "dft", "known_error": "On oxides and halides in our tests, it missed measured formation enthalpies by 0.07 eV per atom and volumes by 1% on average. Its competing phases and elements may have used any of our builds. Put on one zero, their energies agreed within 0.13 meV per atom in nine of ten, but about one magnetic run in fifty ended in another state."}, "notes": ["A learned potential took the relaxation's first steps, and DFT finished it. No distortion of lower symmetry was looked for, except any that an order of spins or orbitals brings, so the crystal may be unstable against one.", "The hull is built from a list of measured and predicted phases of these elements, in the same method. Most of those were relaxed by a learned potential and then loosely by DFT, which in a few left the potential's cell as it was.", "In our tests the cohesive energies of 22 transition metals missed by 0.4 eV per atom on average, and a compound carries its elements' errors in proportion.", "A label such as P1 counts that element's sites, in the structure's order.", "The formation energy is relative to hcp Y (ferromagnetic in r²SCAN, unlike the real metal; the moments lower that metal by about 40 meV per Y atom), black P (measured enthalpies usually start from red P or else from white P, which lies higher) and O₂ molecules.", "The gap in r²SCAN is typically 20 to 30% too narrow, by our tests."], "caution": "Some of these results are doubtful; see the notes after them.", "structure": {"cell": {"a": 7.041, "b": 17.35, "c": 8.588}, "sites": [["Y", "8c", 0.2502, 0.1465, 0.1467], ["P", "8c", 0.2138, 0.4359, 0.2737], ["P", "8c", 0.2407, 0.1594, 0.5008], ["O", "4b", 0, 0.4109, 0.25], ["O", "8c", 0.0789, 0.3518, 0.9032], ["O", "8c", 0.0787, 0.1574, 0.3828], ["O", "8c", 0.2044, 0.0837, 0.6062], ["O", "8c", 0.2092, 0.1162, 0.8962], ["O", "8c", 0.2336, 0.4797, 0.7017], ["O", "8c", 0.244, 0.2278, 0.6067]], "relaxed_in": "r²SCAN", "before_relaxation": {"source": "a calculated one from the Materials Project", "space_group": "C222_1", "cell": {"a": 7.017, "b": 17.337, "c": 8.57}, "sites": [["Y", "8c", 0.2496, 0.1468, 0.1463], ["P", "8c", 0.2151, 0.4368, 0.2734], ["P", "8c", 0.2411, 0.1593, 0.5014], ["O", "4b", 0, 0.4141, 0.25], ["O", "8c", 0.0782, 0.352, 0.9038], ["O", "8c", 0.079, 0.158, 0.3835], ["O", "8c", 0.2045, 0.0837, 0.606], ["O", "8c", 0.2099, 0.1157, 0.8957], ["O", "8c", 0.2392, 0.4791, 0.7022], ["O", "8c", 0.2452, 0.2274, 0.6079]]}}, "values": {"formation_energy_eV_per_atom": -2.906, "energy_above_hull_meV_per_atom": 7, "cohesive_energy_eV_per_atom": 6.0, "band_gap_eV": 6.43, "gap_is_direct": true, "least_direct_gap_eV": 6.43, "density_g_per_cm3": 3.23, "volume_Å3_per_atom": 13.81, "magnetic_order": "none", "dimensions_of_bonding": 3, "is_polar": false, "nearest_neighbours_Å": {"P–O": 1.49, "Y–O": 2.21}, "neighbours": {"Y": "7 O at 2.21 to 2.51 Å [distorted YO₇ pentagonal bipyramid]", "P1 and P2": "4 O at 1.49 to 1.61 Å", "O1 and O4": "2 P at 1.58 to 1.61 Å (129 to 148° apart)", "O2 and O3": "1 P at 1.53 Å and 2 Y at 2.34 to 2.51 Å", "O5, O6 and O7": "1 P at 1.49 to 1.50 Å and 1 Y at 2.21 to 2.24 Å"}, "shortest_distances_of_other_pairs_Å": {"Y–Y": 3.94}, "lowest_mixture_of_other_formulas": [{"formula": "YP3O9", "space_group": "P2_1/m", "share_of_atoms": 0.684, "formation_energy_eV_per_atom": -2.734, "structure_is_from": "the Materials Project"}, {"formula": "YPO4", "space_group": "I4_1/amd", "share_of_atoms": 0.316, "formation_energy_eV_per_atom": -3.301, "structure_is_from": "the Materials Project"}], "energy_above_that_mixture_meV_per_atom": 7}, "measured": ["Measured: volume 13.56 Å³/atom (diffraction)."], "notes_on_the_results": {"notes": ["Through its 7 O, Y shares edges with 2 Y and 1 P, and corners with 5 P. Through its 4 O, P1 shares corners with 2 Y and 2 P (P–O–P 129 to 148°). Through its 4 O, P2 shares an edge with 1 Y, and corners with 3 Y and 1 P (P–O–P 129°).", "Learned potentials relaxed some other structures of this formula and put them higher, and DFT didn't calculate them, so one may still be lower. The nearest is in space group C2/c, and is estimated to lie about 20 meV per atom higher.", "The relaxed crystal is itself among the listed phases, one from the Materials Project, and the Materials Project or the COD lists a sample in its space group.", "No moments survive from a start with parallel spins.", "The band gap is direct, at Γ."]}, "run_times": {"relaxation_and_ground_state": ["The learned potential PET-MAD, first guess at the structure, which DFT may not use (38 atoms): 16 s on 4 vCPUs (Intel Xeon).", "r²SCAN single point, 2 runs (38 atoms): 18 s (96 k-points) and 19 s (24 k-points, spin-polarised) on 16 vCPUs (AMD EPYC).", "r²SCAN relaxation (38 atoms, 24 k-points, 7 steps): 20 s on 16 vCPUs (AMD EPYC).", "r²SCAN single point with band energies (38 atoms, 24 k-points, bands at 34 k-points): 21 s on 16 vCPUs (AMD EPYC).", "r²SCAN single point with band energies (38 atoms, 24 k-points, bands at 4 k-points): 31 s on 4 vCPUs (AMD EPYC).", "Together these used 24 vCPU-minutes."]}}